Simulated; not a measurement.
{"formula": "Na2In2B2P4O16(OH)2", "space_group": "P2_1/c", "property": "Bader charges", "method": {"name": "r²SCAN, with Bader's analysis of the density", "program": "our DFT code", "known_error": "In our tests on over 100 crystals, our DFT code's and VASP's mean charges of an element differed by 0.01 e in the median, and by about 0.3 e at most, in perchlorates, where our DFT code's match a calculation with all the electrons."}, "notes": ["Sites are numbered by element in the order of the structure's list, and are given only where an element's atoms differ by 0.05 e or more.", "A Bader charge is not an oxidation state: in a salt it's usually smaller, and in an alloy it also counts how the atoms share the space.", "Our own script averages the atoms' charges, and gives any maximum of the density on a bond between two like atoms of a non-metal or metalloid to those atoms.", "The remaining notes are on the crystal's structure and ground state.", "The gap in r²SCAN is typically 20 to 30% too narrow, by our tests."], "caution": "The crystal's structure or ground state is in some doubt; see the notes after the results.", "values": {"mean_charges_e": {"Na": 0.91, "In": 2.13, "H": 0.62, "B": 2.45, "P": 3.89, "O": -1.54}, "charges_of_unlike_sites_e": {"O1": -1.54, "O2": -1.54, "O3": -1.62, "O4": -1.62, "O5": -1.53, "O6": -1.62, "O7": -1.38, "O8": -1.53, "O9": -1.53}, "mean_basin_volumes_Å3": {"Na": 9.1, "In": 11.4, "H": 2.4, "B": 1.1, "P": 2.7, "O": 15.3}}, "structure": {"cell": {"a": 5.184, "b": 16.822, "c": 8.98, "beta": 121.25}, "sites": [["Na", "4e", 0.0221, 0.1618, 0.1641], ["In", "4e", 0.4771, 0.6598, 0.7992], ["H", "4e", 0.2708, 0.0289, 0.5205], ["B", "4e", 0.3516, 0.5242, 0.2432], ["P", "4e", 0.2328, 0.6689, 0.078], ["P", "4e", 0.2609, 0.0873, 0.9326], ["O", "4e", 0.0164, 0.6357, 0.6197], ["O", "4e", 0.0588, 0.1993, 0.5795], ["O", "4e", 0.1485, 0.5861, 0.1248], ["O", "4e", 0.1777, 0.0132, 0.8116], ["O", "4e", 0.3432, 0.7199, 0.2405], ["O", "4e", 0.3621, 0.0572, 0.1199], ["O", "4e", 0.4229, 0.0318, 0.6431], ["O", "4e", 0.4852, 0.6329, 0.5665], ["O", "4e", 0.4869, 0.6587, 0.0397]], "relaxed_in": "r²SCAN", "starting_structure": "a calculated one from the Materials Project"}, "ground_state": {"method": "r²SCAN", "program": "our DFT code", "energy_above_hull_meV_per_atom": 0, "magnetic_order": "none"}, "notes_on_the_results": {"notes": ["The remaining notes are on the crystal's structure and ground state.", "Learned potentials relaxed some other structures of this formula and put them higher, and DFT didn't calculate them, so one may still be lower."]}, "run_times": {"this_property": ["Our DFT code, r²SCAN single point with Bader charges (60 atoms, 72 k-points): 54 s on 16 vCPUs (AMD EPYC)."]}}